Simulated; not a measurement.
{"material": "amorphous Hf₅₃Zr₃₄Ti₁₃ oxide", "family": "amorphous high-κ oxides", "design": {"base": "Hf", "second": "Ti", "second_percent": 13, "third": "Zr", "third_percent": 34, "fourth": null, "fourth_percent": 0, "nitrogen": 0}, "nominal_atomic_percent": {"Hf": 17.67, "O": 66.67, "Ti": 4.33, "Zr": 11.33}, "method": "One cell of this glass, which learned potentials quenched from the melt and DFT then relaxed. One cell's values scatter about the glass's. Springs kept the hot anions from pairing. So fast a quench leaves more disorder than a real glass has, and the composition may really crystallise or unmix. VASP then calculated the cells in r²SCAN+rVV10 at one k-point, without spin. A cell counts as relaxed if no force is over 0.15 eV/Å. A learned potential proposes how the ions follow a strain or a field, and directions in which it slides are pinned. That can leave one cell's modulus a fifth too high. The moduli are Voigt's averages, an upper bound. Neighbours are counted within 1.32 times the cation's usual distance to its three nearest anions, and their means are over the cations. The mean bond length averages each kind of bond's median. The formation energy is from the elements' crystals and molecules, whose runs had their own cutoff and k-meshes, with no correction. The electrons' responses are plain r²SCAN's. The spectrum is of independent electrons on a finer mesh, with the empty bands raised by HSE06's shift. Tauc's line is fitted where α is 30,000 to 200,000 per cm, and no gap is given where it ends well below the cells' lowest transitions. The index is at 633 nm, from ε∞ in a finite field, with that spectrum's dispersion.", "check_against_measurements": {"summary": "Against measurements on dense films and bulk glasses of oxides and oxynitrides, this method's mean error, and its root-mean-square error in a change, were: density 1% low and 5% (45 cases); Young's modulus 18% low and 21% (29 cases); index 1% high and 3% (34 cases); dielectric constant κ 3% low and 37% (76 cases); Tauc gap 13% low and 23% (31 cases, and 1 with no value). Over amorphous materials of all sorts, they were 1% high and 2% for 50 bond lengths, and 1% high and 13% for 53 coordination numbers. No formation energy or thermal conductivity was compared.", "properties": {"density": {"bar": "met", "least_change_taken_as_resolved": "12%"}, "Young's modulus": {"bar": "missed, with an error in a change of 21% (23% among films), against a bar of 11% and 64% for predicting no change", "least_change_taken_as_resolved": "26%"}, "refractive index": {"bar": "missed, with an error in a change of 4.1% among films, against a bar of 3.5% and 19% for predicting no change", "least_change_taken_as_resolved": "7%"}, "dielectric constant κ": {"bar": "missed, with an error in a change of 37% (45% among films), against a bar of 15% and 90% for predicting no change", "least_change_taken_as_resolved": "57%"}, "Tauc gap": {"bar": "missed, with an error in a change of 23%, against a bar of 9% and 39% for predicting no change", "least_change_taken_as_resolved": "26%"}, "mean bond length": {"bar": "missed, with an error in a change of 2.7% among films, against a bar of 2% and 22% for predicting no change", "least_change_taken_as_resolved": "4%"}, "mean coordination number": {"bar": "missed, with an error in a change of 13% (15% among films), against a bar of 10% and 69% for predicting no change", "least_change_taken_as_resolved": "17%"}}}, "known_limit": "In the comparison with measurements, five of nine films with much La or Zr had a calculated κ of 1.6 to 1.8 times the measured one, though two of LaLuO₃ had a third too little. So a rise in κ that comes from adding either may not be real.", "atoms_in_the_cell": {"Hf": 18, "O": 68, "Ti": 4, "Zr": 12}, "density_g_per_cm3": 7.222, "youngs_modulus_gpa": 127.078, "mean_coordination": 6.265, "mean_bond_length_angstrom": 2.101, "formation_energy_ev_per_atom": -3.612, "bulk_modulus_gpa": 123.332, "shear_modulus_gpa": 47.836, "failures": [], "structure_from_the_learned_potential": {"cubic_cell_side_angstrom": 10.884, "positions_angstrom": {"Hf": [[8.31, 0.513, 8.36], [6.967, 4.936, 0.294], [3.208, 2.068, 0.212], [9.64, 7.629, 4.522], [8.365, 1.921, 0.384], [4.241, 2.697, 5.474], [2.278, 2.142, 7.879], [3.449, 10.086, 2.01], [5.399, 5.889, 5.412], [4.664, 10.364, 8.211], [2.053, 0.259, 5.048], [7.544, 3.045, 6.155], [8.852, 9.881, 1.58], [4.166, 5.264, 2.389], [0.391, 10.765, 10.333], [3.937, 5.294, 9.967], [9.357, 10.737, 5.285], [0.293, 1.312, 2.669]], "O": [[5.405, 9.599, 6.424], [8.641, 9.788, 7.267], [8.161, 10.719, 10.342], [7.012, 4.646, 4.818], [3.054, 3.955, 6.863], [7.401, 0.57, 1.698], [6.408, 0.712, 7.948], [7.09, 8.821, 0.965], [6.544, 1.957, 10.501], [9.726, 1.581, 9.457], [8.98, 1.41, 6.538], [7.904, 7.792, 8.685], [7.692, 2.829, 8.214], [10.586, 9.238, 5.438], [7.668, 3.582, 1.829], [2.51, 9.059, 5.322], [9.597, 10.786, 3.228], [3.237, 9.002, 8.415], [0.139, 1.09, 4.835], [0.469, 2.889, 7.514], [9.381, 5.65, 3.639], [5.625, 3.697, 6.754], [7.593, 9.811, 4.925], [10.106, 0.884, 0.982], [5.978, 9.388, 9.381], [0.384, 7.166, 9.968], [1.784, 1.233, 9.663], [8.943, 7.254, 6.334], [0.854, 4.832, 5.436], [8.531, 8.277, 2.938], [5.803, 4.364, 9.627], [4.485, 4.197, 4.112], [2.483, 8.305, 2.554], [6.155, 5.889, 2.038], [1.724, 10.861, 3.069], [4.061, 3.928, 0.878], [0.146, 9.51, 8.731], [5.858, 6.773, 7.075], [1.666, 2.003, 1.371], [1.79, 0.172, 7.084], [4.623, 9.3, 0.712], [0.805, 7.157, 7.163], [0.279, 4.077, 10.062], [2.769, 5.92, 8.557], [4.362, 0.931, 1.446], [6.816, 7.308, 4.759], [2.0, 9.848, 0.393], [9.591, 5.673, 8.713], [8.651, 3.896, 10.515], [3.941, 0.74, 4.521], [3.496, 3.227, 9.325], [4.478, 0.791, 9.777], [8.184, 6.47, 0.118], [0.325, 6.268, 1.545], [6.231, 1.773, 5.101], [8.803, 2.834, 4.37], [5.247, 9.558, 3.215], [2.456, 5.693, 3.235], [3.305, 6.446, 5.782], [3.088, 6.387, 0.604], [4.572, 6.967, 3.692], [9.287, 4.058, 6.583], [2.193, 2.248, 5.507], [10.477, 9.173, 0.671], [0.199, 3.262, 3.308], [0.689, 7.187, 4.204], [4.152, 1.461, 7.275], [5.588, 6.617, 10.371]], "Ti": [[2.573, 7.519, 4.203], [6.835, 7.874, 10.177], [2.165, 5.538, 6.854], [8.163, 4.238, 3.486]], "Zr": [[0.566, 5.235, 3.357], [9.946, 7.547, 8.2], [1.673, 9.003, 7.328], [10.764, 3.062, 5.549], [5.579, 2.534, 8.7], [5.966, 10.773, 0.28], [10.203, 5.589, 10.741], [7.128, 8.272, 6.698], [9.712, 3.569, 8.597], [6.39, 7.86, 2.843], [5.786, 10.718, 4.801], [1.502, 7.786, 0.653]]}}, "structure_relaxed_by_dft": {"cubic_cell_side_angstrom": 10.871, "positions_angstrom": {"Hf": [[8.293, 0.511, 8.373], [6.965, 4.941, 0.298], [3.21, 2.062, 0.199], [9.628, 7.62, 4.518], [8.359, 1.93, 0.407], [4.229, 2.695, 5.458], [2.273, 2.152, 7.866], [3.44, 10.097, 2.023], [5.384, 5.879, 5.405], [4.654, 10.357, 8.197], [2.045, 0.258, 5.049], [7.533, 3.04, 6.149], [8.845, 9.86, 1.577], [4.157, 5.264, 2.379], [0.389, 10.776, 10.325], [3.931, 5.289, 9.959], [9.343, 10.722, 5.296], [0.282, 1.299, 2.676]], "O": [[5.399, 9.589, 6.419], [8.628, 9.774, 7.267], [8.181, 10.666, 10.337], [7.001, 4.64, 4.816], [3.054, 3.947, 6.844], [7.397, 0.561, 1.703], [6.397, 0.719, 7.916], [7.078, 8.813, 0.962], [6.576, 1.918, 10.451], [9.708, 1.588, 9.456], [8.961, 1.409, 6.54], [7.887, 7.779, 8.669], [7.682, 2.834, 8.202], [10.585, 9.227, 5.458], [7.659, 3.567, 1.825], [2.513, 9.049, 5.31], [9.586, 10.766, 3.237], [3.237, 8.983, 8.399], [0.132, 1.085, 4.838], [0.457, 2.877, 7.506], [9.365, 5.643, 3.648], [5.612, 3.693, 6.746], [7.586, 9.784, 4.916], [10.085, 0.88, 0.989], [5.969, 9.386, 9.366], [0.383, 7.171, 9.952], [1.788, 1.232, 9.64], [8.928, 7.249, 6.323], [0.862, 4.824, 5.418], [8.52, 8.259, 2.93], [5.794, 4.34, 9.644], [4.481, 4.199, 4.106], [2.492, 8.296, 2.541], [6.154, 5.87, 2.036], [1.708, 10.822, 3.084], [4.026, 3.913, 0.878], [0.15, 9.512, 8.725], [5.842, 6.755, 7.077], [1.674, 1.933, 1.367], [1.795, 0.175, 7.083], [4.614, 9.271, 0.731], [0.803, 7.143, 7.152], [0.291, 4.078, 10.042], [2.763, 5.909, 8.543], [4.375, 0.931, 1.436], [6.792, 7.293, 4.753], [2.013, 9.856, 0.398], [9.574, 5.674, 8.699], [8.646, 3.904, 10.515], [3.933, 0.74, 4.512], [3.488, 3.228, 9.303], [4.473, 0.797, 9.761], [8.179, 6.481, 0.116], [0.336, 6.262, 1.536], [6.222, 1.785, 5.091], [8.79, 2.824, 4.361], [5.23, 9.548, 3.224], [2.453, 5.683, 3.24], [3.302, 6.439, 5.771], [3.093, 6.375, 0.612], [4.558, 6.962, 3.67], [9.274, 4.06, 6.565], [2.178, 2.249, 5.496], [10.49, 9.173, 0.68], [0.19, 3.258, 3.282], [0.686, 7.185, 4.191], [4.141, 1.461, 7.258], [5.587, 6.605, 10.354]], "Ti": [[2.575, 7.509, 4.187], [6.835, 7.866, 10.162], [2.16, 5.532, 6.844], [8.148, 4.233, 3.486]], "Zr": [[0.564, 5.234, 3.341], [9.93, 7.557, 8.19], [1.67, 8.994, 7.312], [10.755, 3.058, 5.541], [5.574, 2.535, 8.671], [5.955, 10.746, 0.285], [10.191, 5.592, 10.724], [7.107, 8.253, 6.684], [9.692, 3.578, 8.584], [6.371, 7.861, 2.828], [5.785, 10.716, 4.798], [1.512, 7.799, 0.646]]}}, "run_times": ["melt and quench on the learned potential PET-MAD-S 1.6 (with VASP's single points, to correct its pressure), 6 runs (99 to 102 atoms): 3,839 to 7,076 s each on 4 vCPUs (AMD EPYC, Intel Xeon).", "r²SCAN+rVV10 relaxation in VASP, 6 runs (99 to 102 atoms): 350 to 1,188 s each on 16 vCPUs (AMD EPYC, Intel Xeon).", "r²SCAN response to a field in VASP, 4 runs (99 to 102 atoms): 940 to 2,162 s each on 16 vCPUs (AMD EPYC, Intel Xeon).", "r²SCAN+rVV10 force constants in VASP, 4 runs (99 to 102 atoms): 641 to 1,168 s each on 16 vCPUs (AMD EPYC, Intel Xeon).", "r²SCAN+rVV10 elastic constants in VASP, 6 runs (99 to 102 atoms): 1,153 to 1,868 s each on 16 vCPUs (AMD EPYC, Intel Xeon).", "HSE06 levels in VASP, 4 runs (99 to 102 atoms): 186 to 313 s each on 16 vCPUs (AMD EPYC, Intel Xeon).", "r²SCAN optical spectrum in VASP, 4 runs (99 to 102 atoms): 614 to 1,248 s each on 16 vCPUs (AMD EPYC)."]}